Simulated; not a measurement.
{"formula": "NaLi2(NH)(NH2)", "space_group": "Pm", "property": "relaxed structure and formation energy", "method": {"name": "r²SCAN", "program": "dft", "known_error": "On compounds other than oxides and halides in our tests, it missed measured formation enthalpies by 0.06 eV per atom and volumes by 1.6% on average. Its competing phases and elements may have used any of our builds. Put on one zero, their energies agreed within 0.13 meV per atom in nine of ten, but about one magnetic run in fifty ended in another state."}, "notes": ["A learned potential took the relaxation's first steps, and DFT finished it. No distortion of lower symmetry was looked for, except any that an order of spins or orbitals brings, so the crystal may be unstable against one.", "The hull is built from a list of measured and predicted phases of these elements, in the same method. Most of those were relaxed by a learned potential and then loosely by DFT, which in a few left the potential's cell as it was.", "The formation energy leaves out zero-point energy, which matters with so much hydrogen, and in our tests those of compounds rich in N–H bonds lay 0.06 to 0.19 eV per atom below their measured enthalpies.", "A label such as Li1 counts that element's sites, in the structure's order.", "The formation energy is relative to bcc Na, bcc Li, N₂ molecules and H₂ molecules.", "Our list of phases has no other structure of this formula, so none was compared.", "The gap in r²SCAN is typically 20 to 30% too narrow, by our tests."], "values": {"formation_energy_eV_per_atom": -0.483, "energy_above_hull_meV_per_atom": 16, "cohesive_energy_eV_per_atom": 3.08, "band_gap_eV": 1.66, "gap_is_direct": false, "least_direct_gap_eV": 1.89, "density_g_per_cm3": 1.58, "volume_Å3_per_atom": 8.93, "magnetic_order": "none", "dimensions_of_bonding": 3, "is_polar": true, "nearest_neighbours_Å": {"N–H": 1.02, "Li–N": 1.96, "Na–N": 2.58}, "neighbours": {"Na": "6 N (3 at 2.58 to 2.59 and 3 at 2.94 to 3.21 Å) [1 more N at 3.35 Å]", "Li1 and Li2": "4 N at 1.96 to 2.25 Å [LiN₄ tetrahedron, uneven bonds, angles 104 to 127°]", "N1": "2 H at 1.02 Å (100° apart), 4 Li (1 at 2.08, 1 at 2.22 and 2 at 2.25 Å) and 2 Na at 2.58 and 3.21 Å", "N2": "1 H at 1.03 Å, 4 Li (1 at 1.96, 1 at 2.04 and 2 at 2.07 Å) and 4 Na (2 at 2.59 and 2 at 2.94 Å)", "H1": "1 N at 1.03 Å, facing 2 N at 3.00 Å (N–H···N 143°, beyond van der Waals contact)", "H2": "1 N at 1.02 Å, facing 1 N at 2.87 Å (N–H···N 127°, beyond van der Waals contact)"}, "shortest_distances_of_other_pairs_Å": {"Li–Li": 2.53, "Na–Li": 2.66, "Na–Na": 3.57}, "lowest_mixture_of_other_formulas": [{"formula": "Li2NH", "space_group": "Pnma", "share_of_atoms": 0.5, "formation_energy_eV_per_atom": -0.582, "structure_is_from": "the Materials Project"}, {"formula": "NaNH2", "space_group": "Fddd", "share_of_atoms": 0.5, "formation_energy_eV_per_atom": -0.415, "structure_is_from": "the Materials Project"}], "energy_above_that_mixture_meV_per_atom": 16}, "structure": {"cell": {"a": 3.575, "b": 3.574, "c": 5.706, "beta": 101.53}, "sites": [["Na", "1a", 0, 0, 0], ["Li", "1a", 0.3164, 0, 0.6153], ["Li", "1b", 0.8224, 0.5, 0.6435], ["N", "1a", 0.771, 0, 0.4008], ["N", "1b", 0.3604, 0.5, 0.802], ["H", "1b", 0.4982, 0.5, 0.9782], ["H", "2c", 0.6322, 0.2186, 0.3053]], "relaxed_in": "r²SCAN", "before_relaxation": {"source": "a calculated one, made by putting other elements into a structure from the Materials Project or the Crystallography Open Database and relaxing it with the learned potential PET-OMat", "space_group": "Pm", "cell": {"a": 3.601, "b": 3.606, "c": 5.822, "beta": 100.13}, "sites": [["Na", "1a", 0, 0, 0], ["Li", "1a", 0.3128, 0, 0.6105], ["Li", "1b", 0.8192, 0.5, 0.6429], ["N", "1a", 0.7707, 0, 0.4009], ["N", "1b", 0.3518, 0.5, 0.7952], ["H", "1b", 0.482, 0.5, 0.969], ["H", "2c", 0.634, 0.2195, 0.309]]}}, "notes_on_the_results": {"notes": ["Through its 6 N, Na shares faces with 2 Na, edges with 2 Na and 5 Li, and corners with 4 Na (Na–N–Na 132°) and 14 Li. Through its 4 N, Li1 shares edges with 3 Na and 4 Li, and corners with 6 Na and 4 Li (Li–N–Li 112 to 119°). Through its 4 N, Li2 shares edges with 2 Na and 4 Li, and corners with 8 Na and 4 Li (Li–N–Li 105 to 127°).", "No moments survive from a start with parallel spins.", "The band gap is indirect, from the zone-boundary point k = (0.5, 0, −0.5) to Γ. The least direct gap lies at Γ. Here k is in the reciprocal axes of the conventional cell."]}, "run_times": {"relaxation_and_ground_state": ["r²SCAN single point, 2 runs (8 atoms): 14 s (528 k-points) and 17 s (120 k-points, spin-polarised) on 4 vCPUs (Intel Xeon).", "r²SCAN relaxation (8 atoms, 120 k-points, 10 steps): 18 s on 4 vCPUs (Intel Xeon).", "r²SCAN single point with band energies, 2 runs (8 atoms, 120 k-points): 8 s (bands at 10 k-points) and 12 s (bands at 219 k-points) on 4 vCPUs (Intel Xeon).", "Together these used 4.6 vCPU-minutes."]}}